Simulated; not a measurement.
{"formula": "Rh4Ir5", "space_group": "Immm", "property": "Bader charges", "method": {"name": "r²SCAN, with Bader's analysis of the density", "program": "our DFT code", "known_error": "In our tests on over 100 crystals, our DFT code's and VASP's mean charges of an element differed by 0.01 e in the median, and by about 0.3 e at most, in perchlorates, where our DFT code's match a calculation with all the electrons."}, "notes": ["A Bader charge is not an oxidation state: in a salt it's usually smaller, and in an alloy it also counts how the atoms share the space.", "Our own script averages the atoms' charges, and gives any maximum of the density on a bond between two like atoms of a non-metal or metalloid to those atoms.", "Electrons between the atoms, as in an electride, count as an atom's unless the density has a maximum there.", "The values leave out spin–orbit coupling."], "caution": "The crystal's structure or ground state is in some doubt; see the notes after the results.", "values": {"mean_charges_e": {"Rh": 0.06, "Ir": -0.05}, "mean_basin_volumes_Å3": {"Rh": 13.4, "Ir": 14.5}}, "structure": {"cell": {"a": 2.704, "b": 8.112, "c": 11.473}, "sites": [["Rh", "4g", 0, 0.3316, 0], ["Rh", "4i", 0, 0, 0.3328], ["Ir", "2a", 0, 0, 0], ["Ir", "8l", 0, 0.3332, 0.3326]], "relaxed_in": "r²SCAN", "starting_structure": "a calculated one from the Alexandria database"}, "ground_state": {"method": "r²SCAN", "program": "our DFT code", "energy_above_hull_meV_per_atom": 7, "magnetic_order": "none"}, "notes_on_the_results": {"notes": ["The remaining notes are on the crystal's structure and ground state.", "The crystal lies 7 meV per atom above another structure of this formula, one from OQMD in space group I4/mmm."]}, "run_times": {"this_property": ["Our DFT code, r²SCAN single point with Bader charges (9 atoms, 648 k-points): 39 s on 4 vCPUs (Intel Xeon)."]}}